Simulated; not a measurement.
{"material": "amorphous SiO₂/largely crystalline HfO₂ with an oxide layer of B, at 3.6×10¹⁴ cations/cm²", "family": "thinner and thicker dipole layers between amorphous silica and largely crystalline hafnia", "design": {"dopant": "B", "codopant": null, "share": 50, "cations": 4}, "added_cations_1e14_per_cm2": {"B": 3.63}, "method": "Learned potentials made this structure. NEP89 quenched the two films, and PET-MAD relaxed them, and then, with every mass set to 25 u, melted the middle of the stack at 5000 K, held it at 3200 K for 4.5 ps, cooled it to 1400 K in 9 ps and then to 100 K, and relaxed it. r²SCAN at 500 eV (PAW, Γ point, dipole correction) then relaxed it for up to 12 steps, towards 0.12 eV/Å. Atoms tagged 0 stayed where the potentials put them, and those tagged 2 moved as one body. The undoped stacks' and crystalline oxides' values were calculated beforehand in the DFT code, with the same PAW files. A threshold shift is the vacuum step of a blank, which is the same stack with a layer of HfO₂, less this stack's. The blank's layer has as many cations as this one. What HSE06 adds to the blank is taken from a blank with eight. No cell was tested for whether bonds still join the silica to the hafnia.", "check_against_measurements": "At this dose the method failed its check. With La, Al and Y, mean shifts from the blank were 0.165 V off, where predicting no shift gives 0.166, though the three came out in the measured order. From the stack with no layer, which wasn't the check's zero, they were 0.05 V off. The measured values were interpolated or scaled from other doses, and the other elements and quantities are unchecked at this one. No measured shift was compared for B.", "limits": "There is no silicon channel, gate metal or fixed charge, and the layer was put at the interface by hand. The potentials have no explicit long-range electrostatics. PET-MAD's energies favour large dipoles more than r²SCAN's do, so it probably exaggerates differences between layers. The slab's free faces can set its gap. The melt's height is fixed by an assumed volume for each oxide, which the added thickness mostly repeats.", "note": "This is one small glass. Its step scatters from glass to glass by 0.6 to 1.2 V, depending on the layer, so only the mean of many is a prediction. A state's shares are as the DFT code divides it among the atoms, and another division would give other shares.", "zero_of_the_shifts": "The blank only adds HfO₂ to HfO₂, which should shift nothing, yet its vacuum step lies 0.21 ± 0.05 V from that of the stack with no layer, for an unknown cause. So the zero of these shifts is unsure by about that much, and those from the blank were mostly more negative than the measured ones. This layer's mean shift is negative from the blank and positive from the stack with no layer, so the calculation doesn't show which way it moves a threshold.", "threshold_shift_of_all_cells_V": {"mean": -0.098, "standard_error": 0.08, "cells": 127, "mean_from_the_stack_with_no_layer": 0.111}, "r2SCAN": {"vacuum_step_hafnia_less_silica_eV": -0.879, "slab_gap_eV": 4.081, "highest_filled_state_shares": {"O": 0.93, "Si": 0.0, "Hf": 0.07, "B": 0.0}, "lowest_empty_state_shares": {"O": 0.42, "Si": 0.01, "Hf": 0.57, "B": 0.01}, "threshold_shift_V": -0.759, "largest_force_left_eV_per_angstrom": 0.119, "dopants": {"B": {"effective_coordination_number": 2.98, "oxygen_bond_angstrom": 1.361, "share_of_its_oxygens_on_Si": 0.55, "share_of_its_oxygens_on_Hf": 0.45}}, "Si_O_Si_bridges": 42, "oxygens_on_one_Si": 12, "O_O_bonds": 0}, "HSE06_on_that_structure": {"vacuum_step_hafnia_less_silica_eV": -0.941, "slab_gap_eV": 5.161}, "structure_from_the_learned_potentials": {"cell_angstrom": [10.5, 10.5, 27.0], "elements": "O O Si O Si O Si O O O O Si O Si O O Si O O O O O O Si O O O O Si O O O Si Si Si O O Si O O Si O Si O O Si Si O O Si O Si Si O Si Si O O O O O O O O O O O Si O O Si Si O O Hf Hf O O O Hf Hf O O O O Hf Hf O Hf O Hf Hf O O O O O O O Hf Hf O O O O O O O O O Hf Hf O O O Hf Hf O O Hf O Hf O O O O Hf O Hf Hf O Hf Hf O O O O O Hf O Hf O O O B O O B B O O B O O", "tags": "0000110011101101010100000011000010000101101100111010111101000110010010101112212211121221222121112122111121111221121212222122211122211222121212211111111111", "positions_angstrom": [[2.664, 7.051, 7.342], [5.564, 3.476, 7.814], [6.219, 0.589, 6.844], [2.446, 10.055, 8.754], [5.656, 3.391, 11.135], [6.348, 0.47, 10.685], [6.163, 3.412, 6.313], [1.375, 8.033, 5.31], [8.758, 1.482, 10.145], [7.448, 6.671, 10.267], [10.361, 6.828, 11.802], [8.824, 4.387, 7.131], [10.453, 1.451, 15.716], [6.083, 0.76, 12.305], [7.292, 1.156, 7.956], [1.894, 6.087, 10.329], [5.41, 6.345, 5.82], [3.979, 7.089, 9.702], [6.736, 7.254, 5.51], [0.233, 0.115, 9.943], [0.376, 8.959, 7.561], [8.032, 5.595, 7.811], [9.531, 3.603, 8.372], [0.558, 3.048, 8.394], [3.46, 4.846, 8.392], [6.916, 9.828, 6.109], [5.493, 2.324, 12.392], [6.749, 2.905, 10.056], [0.179, 8.973, 5.963], [4.008, 6.889, 5.126], [3.392, 2.081, 8.414], [5.607, 4.732, 5.496], [2.114, 4.564, 13.417], [7.649, 8.38, 6.301], [3.836, 6.4, 8.269], [9.908, 4.815, 5.991], [5.872, 1.86, 5.847], [10.282, 1.486, 10.653], [5.21, 6.528, 7.418], [1.112, 8.386, 10.056], [10.065, 5.382, 12.46], [7.77, 8.082, 7.912], [4.121, 9.588, 14.351], [9.843, 6.704, 9.216], [9.162, 8.438, 5.664], [3.307, 0.58, 7.792], [8.246, 6.809, 8.846], [10.258, 1.549, 12.275], [8.685, 4.869, 11.803], [0.934, 4.253, 5.885], [2.227, 5.55, 17.086], [4.21, 3.451, 8.678], [7.269, 1.426, 9.627], [7.168, 6.652, 13.076], [0.952, 9.561, 8.985], [7.337, 5.84, 11.688], [0.987, 2.714, 5.264], [4.297, 3.463, 10.3], [1.383, 4.032, 7.415], [1.86, 5.415, 5.252], [4.829, 0.07, 7.54], [0.893, 4.447, 12.326], [0.721, 2.682, 9.974], [2.594, 0.757, 6.336], [7.766, 3.491, 6.332], [6.851, 3.954, 14.445], [0.278, 0.039, 5.456], [2.464, 6.873, 5.722], [3.275, 7.437, 11.828], [0.528, 1.597, 7.645], [0.5, 6.955, 10.318], [1.073, 1.298, 6.115], [1.2, 4.184, 14.764], [9.9, 7.004, 18.229], [4.036, 5.106, 17.648], [2.685, 8.731, 21.454], [1.214, 8.734, 20.06], [9.798, 5.566, 14.078], [9.185, 8.742, 19.853], [2.687, 1.729, 21.453], [4.148, 8.75, 17.707], [10.337, 8.855, 16.002], [7.822, 0.04, 17.947], [1.539, 10.482, 21.874], [5.071, 0.048, 18.101], [2.686, 5.227, 21.451], [0.102, 3.48, 20.338], [10.461, 3.309, 18.218], [7.939, 5.232, 21.438], [3.984, 6.979, 21.823], [5.349, 6.981, 20.348], [1.535, 3.69, 16.948], [3.982, 10.48, 21.829], [2.757, 10.362, 14.734], [3.429, 3.682, 13.392], [5.035, 9.327, 15.749], [9.186, 1.731, 19.856], [7.467, 0.823, 13.09], [1.217, 5.229, 20.055], [5.346, 10.481, 20.35], [1.377, 10.43, 16.217], [5.028, 10.326, 13.172], [8.01, 1.342, 15.704], [2.765, 3.513, 18.482], [3.931, 8.735, 19.868], [2.357, 8.975, 17.212], [10.428, 10.417, 18.105], [7.711, 6.161, 16.627], [5.286, 3.532, 18.242], [6.461, 8.732, 20.054], [5.35, 3.48, 20.347], [8.88, 5.093, 17.786], [4.912, 6.964, 18.132], [6.463, 1.729, 20.061], [10.192, 4.817, 16.288], [0.104, 6.981, 20.336], [9.099, 1.734, 17.551], [9.236, 6.984, 21.806], [6.793, 10.479, 21.872], [7.938, 8.732, 21.439], [9.189, 5.233, 19.853], [6.825, 5.809, 14.917], [1.539, 3.481, 21.874], [9.234, 10.484, 21.816], [3.935, 1.728, 19.867], [5.281, 1.662, 15.916], [9.218, 1.123, 13.958], [2.203, 1.424, 17.151], [7.94, 1.73, 21.444], [0.101, 10.484, 20.341], [3.983, 3.476, 21.823], [6.587, 0.15, 16.372], [4.045, 2.013, 17.732], [6.463, 5.232, 20.053], [6.794, 3.484, 21.869], [1.541, 6.978, 21.869], [5.023, 5.334, 15.603], [9.234, 3.483, 21.809], [9.2, 8.825, 17.761], [3.935, 5.227, 19.867], [4.936, 3.356, 14.742], [1.217, 1.732, 20.058], [6.795, 6.983, 21.867], [3.532, 3.428, 16.187], [3.016, 6.856, 10.634], [6.039, 4.859, 11.645], [7.979, 3.336, 17.656], [9.238, 9.127, 15.208], [0.033, 4.918, 15.013], [3.76, 8.049, 14.006], [8.019, 8.98, 15.868], [3.15, 7.195, 13.15], [9.456, 9.697, 14.011], [2.473, 6.125, 13.642]]}, "structure_after_r2SCAN": {"cell_angstrom": [10.5, 10.5, 27.0], "elements": "O O Si O Si O Si O O O O Si O Si O O Si O O O O O O Si O O O O Si O O O Si Si Si O O Si O O Si O Si O O Si Si O O Si O Si Si O Si Si O O O O O O O O O O O Si O O Si Si O O Hf Hf O O O Hf Hf O O O O Hf Hf O Hf O Hf Hf O O O O O O O Hf Hf O O O O O O O O O Hf Hf O O O Hf Hf O O Hf O Hf O O O O Hf O Hf Hf O Hf Hf O O O O O Hf O Hf O O O B O O B B O O B O O", "tags": "0000110011101101010100000011000010000101101100111010111101000110010010101112212211121221222121112122111121111221121212222122211122211222121212211111111111", "positions_angstrom": [[2.664, 7.051, 7.342], [5.564, 3.476, 7.814], [6.219, 0.589, 6.844], [2.446, 10.055, 8.754], [5.715, 3.322, 11.106], [6.569, 0.372, 10.604], [6.163, 3.412, 6.313], [1.375, 8.033, 5.31], [8.845, 1.62, 10.116], [7.504, 6.617, 10.237], [10.444, 6.7, 11.746], [8.824, 4.387, 7.131], [10.8, 1.313, 15.532], [6.327, 0.613, 12.217], [7.292, 1.156, 7.956], [1.945, 6.186, 10.169], [5.41, 6.345, 5.82], [4.047, 7.136, 9.676], [6.736, 7.254, 5.51], [0.233, 0.169, 9.899], [0.376, 8.959, 7.561], [8.032, 5.595, 7.811], [9.531, 3.603, 8.372], [0.558, 3.048, 8.394], [3.46, 4.846, 8.392], [6.916, 9.828, 6.109], [5.697, 2.178, 12.318], [6.751, 2.861, 9.976], [0.179, 8.973, 5.963], [4.008, 6.889, 5.126], [3.392, 2.081, 8.414], [5.607, 4.732, 5.496], [2.402, 4.437, 13.148], [7.649, 8.38, 6.301], [3.836, 6.4, 8.269], [9.908, 4.815, 5.991], [5.872, 1.86, 5.847], [10.363, 1.55, 10.613], [5.21, 6.528, 7.418], [1.024, 8.452, 10.092], [10.255, 5.175, 12.254], [7.77, 8.082, 7.912], [4.43, 9.41, 14.166], [9.876, 6.715, 9.149], [9.162, 8.438, 5.664], [3.307, 0.58, 7.792], [8.275, 6.811, 8.82], [10.417, 1.66, 12.213], [8.87, 4.702, 11.555], [0.934, 4.253, 5.885], [2.675, 5.406, 16.803], [4.21, 3.451, 8.678], [7.37, 1.425, 9.588], [7.502, 6.52, 12.974], [0.941, 9.586, 8.977], [7.527, 5.695, 11.593], [0.987, 2.714, 5.264], [4.339, 3.46, 10.303], [1.383, 4.032, 7.415], [1.86, 5.415, 5.252], [4.829, 0.07, 7.54], [1.155, 4.364, 12.069], [0.817, 2.721, 9.944], [2.594, 0.757, 6.336], [7.766, 3.491, 6.332], [7.265, 3.739, 14.242], [0.278, 0.039, 5.456], [2.464, 6.873, 5.722], [3.173, 7.594, 11.75], [0.528, 1.597, 7.645], [0.518, 6.974, 10.26], [1.073, 1.298, 6.115], [1.518, 3.96, 14.477], [10.382, 6.873, 17.97], [4.476, 4.959, 17.392], [3.176, 8.587, 21.19], [1.705, 8.59, 19.796], [9.976, 5.187, 13.876], [9.676, 8.598, 19.589], [3.177, 1.585, 21.189], [4.568, 8.608, 17.458], [10.728, 8.712, 15.711], [8.258, -0.132, 17.716], [2.03, 10.338, 21.61], [5.532, -0.101, 17.837], [3.176, 5.083, 21.187], [0.593, 3.336, 20.074], [10.927, 3.154, 17.976], [8.43, 5.089, 21.174], [4.474, 6.836, 21.56], [5.839, 6.838, 20.084], [1.977, 3.547, 16.693], [4.473, 10.336, 21.565], [3.087, 10.218, 14.516], [3.757, 3.617, 13.133], [5.41, 9.184, 15.51], [9.676, 1.588, 19.592], [7.662, 0.671, 13.075], [1.708, 5.086, 19.791], [5.837, 10.337, 20.086], [1.75, 10.3, 16.024], [5.27, 10.108, 12.94], [8.347, 1.308, 15.588], [3.218, 3.38, 18.222], [4.422, 8.591, 19.604], [2.776, 8.856, 16.999], [10.878, 10.25, 17.849], [8.137, 6.069, 16.462], [5.731, 3.371, 17.964], [6.952, 8.588, 19.79], [5.84, 3.336, 20.084], [9.334, 4.984, 17.568], [5.349, 6.828, 17.861], [6.954, 1.586, 19.797], [10.616, 4.666, 16.067], [0.595, 6.838, 20.072], [9.509, 1.614, 17.364], [9.727, 6.841, 21.542], [7.284, 10.335, 21.608], [8.429, 8.589, 21.176], [9.68, 5.089, 19.589], [7.273, 5.59, 14.762], [2.029, 3.338, 21.61], [9.725, 10.34, 21.552], [4.426, 1.584, 19.603], [5.657, 1.491, 15.629], [9.47, 1.068, 13.867], [2.621, 1.306, 16.888], [8.431, 1.586, 21.18], [0.591, 10.34, 20.077], [4.474, 3.333, 21.56], [6.987, -0.003, 16.142], [4.474, 1.864, 17.467], [6.954, 5.089, 19.79], [7.285, 3.341, 21.605], [2.032, 6.835, 21.605], [5.454, 5.175, 15.367], [9.724, 3.339, 21.545], [9.628, 8.669, 17.496], [4.426, 5.083, 19.603], [5.314, 3.198, 14.474], [1.708, 1.588, 19.795], [7.286, 6.839, 21.603], [3.946, 3.278, 15.921], [3.026, 6.971, 10.559], [6.191, 4.756, 11.653], [8.433, 3.238, 17.496], [9.628, 9.026, 14.935], [0.346, 4.653, 14.772], [4.042, 7.86, 13.892], [8.408, 8.877, 15.593], [3.296, 7.141, 13.025], [9.829, 9.664, 13.766], [2.709, 5.992, 13.437]]}, "run_times": ["melt and quench of 2 cells with the learned potential PET-MAD, 64 runs (154 atoms): 2,157 to 5,452 s each on 4 vCPUs (AMD EPYC, Intel Xeon).", "r²SCAN relaxation, 128 runs (154 atoms): 102 to 802 s each on 16 vCPUs (AMD EPYC, Intel Xeon).", "HSE06 single point, 4 runs (154 atoms): 323 to 417 s each on 16 vCPUs (AMD EPYC)."]}